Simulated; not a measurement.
{"formula": "C12H20Cl2N2O2Pd", "space_group": "P2_1", "property": "refractive index and optical absorption", "method": {"name": "r²SCAN+rVV10 by independent particles, moved to HSE06's gap, without excitons, local fields, phonons or spin–orbit coupling", "program": "dft", "known_error": "In our tests on three crystals of molecules or rare-gas atoms the refractive index was 6 to 9% too high, partly because their relaxed cells are denser than the measured ones."}, "notes": ["If this gap lies between the filled and the empty d levels of Pd, excitations within that shell can absorb light far below it.", "The onsets rest on HSE06's gap, which is too narrow in such crystals, and leave out excitons, which lower a real edge and so take back much of that error, or reverse it. In our two tests, that gap lay 0.3 and 0.4 eV above the measured edge of absorption.", "Coordinates of k are in the reciprocal axes of the conventional cell.", "The remaining notes are on the crystal's structure and ground state.", "In a crystal of molecules, the gap in r²SCAN+rVV10 was typically 35 to 45% narrower than by G₀W₀ in our tests."], "values": {"refractive_index_at_long_wavelengths": 1.71, "electronic_permittivity": 2.93, "refractive_index_at_589_nm": 1.75, "refractive_index_at_589_nm_by_polarisation": {"along b": 1.67, "at 41° from a": 1.76, "at 26° from c": 1.81}, "birefringence_at_long_wavelengths": 0.117, "birefringence_at_589_nm": 0.139, "abbe_number": 23, "onset_of_direct_absorption_at_1_per_μm_eV": 3.66, "onset_above_band_gap_eV": 0.0, "onset_of_direct_absorption_at_10_per_μm_eV": 3.87, "direct_absorption_at_589_nm_per_μm": 0, "efficiency_of_an_ideal_solar_cell_0.5_μm_thick_by_direct_absorption_percent": 0.6}, "structure": {"cell": {"a": 6.201, "b": 12.662, "c": 9.881, "beta": 105.25}, "sites": [["N", "2a", 0.0354, -0.0016, 0.1156], ["N", "2a", 0.2955, 0.0325, 0.3605], ["H", "2a", 0.0112, 0.747, 0.0381], ["H", "2a", 0.0476, 0.2971, 0.2845], ["H", "2a", 0.0391, 0.1746, 0.477], ["H", "2a", 0.1449, 0.9357, 0.8836], ["H", "2a", 0.1591, 0.1774, 0.6615], ["H", "2a", 0.1823, 0.5257, 0.0823], ["H", "2a", 0.207, 0.4144, 0.2985], ["H", "2a", 0.1671, 0.29, 0.5598], ["H", "2a", 0.2161, 0.7441, 0.9439], ["H", "2a", 0.2551, 0.8255, 0.0925], ["H", "2a", 0.2792, 0.3016, 0.2128], ["H", "2a", 0.2488, 0.0112, 0.6741], ["H", "2a", 0.2415, 0.6859, 0.3535], ["H", "2a", 0.3252, 0.32, 0.9948], ["H", "2a", 0.3795, 0.9016, 0.613], ["H", "2a", 0.4516, 0.4465, 0.9845], ["H", "2a", 0.4095, 0.5297, 0.4779], ["H", "2a", 0.4137, 0.7876, 0.3159], ["H", "2a", 0.4151, 0.6628, 0.239], ["H", "2a", 0.4296, 0.211, 0.4471], ["Pd", "2a", 0.3301, 0.0766, 0.1718], ["C", "2a", 0.0301, 0.4598, 0.7811], ["C", "2a", 0.0159, 0.886, 0.9081], ["C", "2a", 0.1131, 0.4582, 1.0157], ["C", "2a", 0.1301, 0.7955, 1.0012], ["C", "2a", 0.1393, 0.3478, 0.2296], ["C", "2a", 0.1153, 0.9811, 0.3581], ["C", "2a", 0.179, 0.2042, 0.5603], ["C", "2a", 0.2961, 0.4021, 0.9623], ["C", "2a", 0.2932, 0.9767, 0.5842], ["C", "2a", 0.4048, 0.1712, 0.54], ["C", "2a", 0.4043, 0.7029, 0.335], ["C", "2a", 0.4161, 0.0527, 0.5075], ["O", "2a", 0.0817, 0.9506, 0.4784], ["O", "2a", 0.2093, 0.4004, 0.8074], ["Cl", "2a", 0.3307, 0.6552, 0.7333], ["Cl", "2a", 0.3363, 0.1207, 0.9471]], "relaxed_in": "r²SCAN+rVV10", "starting_structure": "a measured one from the Crystallography Open Database"}, "ground_state": {"method": "r²SCAN+rVV10", "program": "dft", "energy_above_hull_meV_per_atom": 197, "magnetic_order": "none"}, "notes_on_the_results": {"notes": ["Every transition is moved up by 1.13 eV, which makes the least direct gap 3.66 eV, as in HSE06. That is also its band gap.", "The transition across r²SCAN+rVV10's least direct gap, at the zone-boundary point k = (0.5, 0, −0.5), is weak: its Kane energy 2|p|²/m is 0.13 eV, as a mean over polarisations. Several states lie at each end, and the Kane energy is summed over those at one end. The first transition at that point whose mean Kane energy is 1 eV or more lies 2.53 eV higher.", "Some polarisation reaches 1 per μm at 3.66 eV, and at 3.93 eV all of them do, a spread of 0.26 eV. The first polarisation lies at 22° from a and the last at 41° from c, 86° apart.", "Up to 11 eV, the mean ε₂, smoothed by 0.1 eV, has 6 peaks, of which the lowest in energy and the most prominent are 1.8 at 4.0 eV, 0.83 at 4.8 eV, 3.0 at 6.2 eV and 1.6 at 8.7 eV.", "The remaining notes are on the crystal's structure and ground state.", "Its volume ends 7% smaller than in the measured structure from which it began. The calculation leaves out thermal and zero-point expansion."]}, "run_times": {"this_property": ["HSE06 single point with band energies (78 atoms, 12 k-points, bands at 6 k-points): 62 s on 32 vCPUs (Intel Xeon).", "r²SCAN+rVV10 single point with independent-particle optics (78 atoms, 24 k-points, 316 bands, k·p interpolation between the k-points): 2.5 min on 16 vCPUs (Intel Xeon).", "r²SCAN+rVV10 single point with independent-particle optics (78 atoms, 24 k-points, 1 k-point for the optics, 118 empty bands): 92 s on 16 vCPUs (Intel Xeon).", "Together these used 98 vCPU-minutes."]}}